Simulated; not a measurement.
{"film": "amorphous In–Si–Zn oxide (In:Si:Zn = 3:1:2)", "defect": "an oxygen vacancy", "series": "Oxygen vacancies in amorphous In–Si–Zn oxide (In:Si:Zn = 3:1:2), from site to site", "method": "Plane-wave PAW DFT in our DFT code, at the one k-point (¼, ¼, ¼) and at the film's own fixed lattice. r²SCAN found the structures, with the middle of a smooth cutoff at 330 eV in the searches and then at 540 eV. HSE06, DD-PBE0 and HISS are single points at those structures, at 510 eV. DD-PBE0 has 1/ε∞ = 0.282 of exact exchange, by the film's calculated ε∞, and HISS is a double range-separated hybrid. An even number of electrons was relaxed without spin, and then tested for a lower magnetic state in r²SCAN, but in the hybrids only at saddles with a narrow gap. \"HSE06, relaxed\" is no single point, but has each structure converged again in HSE06. At each charge DFT relaxed starting structures about the site, and for a full shell that stayed there a learned potential proposed more. The lowest form at the site was taken, which needn't be the lowest in the cell. Where hops were searched, it then settled, step by step, into any lower minimum that it reaches with its electrons kept, either over less than 0.2 eV or, if that minimum is no hop away, by a way no higher than its lowest hop. Values are for the settled form unless they say otherwise. A vacancy lies at that O site of the perfect film which is left over when all O are matched to those by the least movement, so it can move while trapped electrons stay on some of the same metals. An ionised one often settles at another site, and its main level then includes that move. Annealing, which wasn't done, would let an ionised one find lower sites and the glass close up further about it, and so raise its levels. Where no other start held two electrons, some moved metals or an O by 1 to 3 Å to make room for them, and how fast such a form arises is unknown. A formation energy has the Fermi level at the conduction edge, counts O from ½O₂ and H from ½H₂ at rest, and has Kumagai and Oba's correction for a charge's images. A level (q/q′) is the Fermi level at which those charges tie. Levels are counted from the same method's conduction edge in the perfect cell, with its atoms at rest, so a negative one is in the gap and a positive one in the band. That edge is at Γ, from a 2×2×2 mesh. Electrons that spread over more than a quarter of the atoms are the band's, and give no value. Atoms' shares and charges, lengths and harmonic wavenumbers are r²SCAN's. A free energy adds the ideal gas and three modes for each atom that comes or goes, and no other change in the film's vibrations or edges. To see whether the glass itself had relaxed, each full shell's form was undone, with any missing O put back in the best of up to 25 holes. A form one hop away wasn't, and may include such a gain. It's the end of one of the lowest few hops, and others may end lower. A metal counts as bonded to O and to H within 2.65 and 2.45 Å for In, 2.15 and 1.95 Å for Si and 2.5 and 2.25 Å for Zn. A bond to O is broken or made if it passes that by 0.15 Å on both sides. Coordinates are in Å from the O, the vacant site, the H or the middle of two H.", "film's_making": "The film is modelled by 6 cubic and periodic cells of 145 atoms, with no surface and no hydrogen of their own. They're fully oxidised (In at +3, Si at +4, Zn at +2), so no cation dopes them, and they have no carriers. A learned potential cooled each from a melt, at 30 K/ps from 1,900 to 700 K, at no pressure. Its cations began mixed at random, and cells so small can't show whether they would separate. r²SCAN relaxed the cells to zero pressure, though a cube keeps a shear stress, mostly of 1 to 2 GPa, and aged them: it put a vacancy (neutral, and +2) or a proton at each O, or a hydride beside each metal atom, relaxed, undid that and relaxed again, and kept forms that were over 0.04 eV lower with no O–O or metal–metal bond. A wider search can still find lower ones. A sputtered or ALD film isn't made so, and its structure may differ.", "known_errors": "A random sample of defects was repeated, across some tens of amorphous oxides of In or Sn with various other cations. At the same structures, 34 r²SCAN levels differed in VASP by 0.03 eV, and 70 formation energies by 0.05 (root mean squares; 2 and 4% of the gap). From each method's conduction edge, 136 levels lay on average 0.53 eV higher in r²SCAN than in the RPA with G₀W₀'s edge, and 0.38 higher in HSE06 (20 and 14% of G₀W₀'s gap). DD-PBE0's and HISS's differed from the RPA's by 2 and 4% of it (root mean squares), though their gaps are 19 and 23% wider. None of those was a one-electron level, or that of a hydroxyl's own search. The following tests are of the same methods in amorphous In–Ga–Zn oxides, and not in this film. At 34 sites r²SCAN's search was repeated with twice the effort and another seed. Of their 60 forms, 49 kept their energy within 0.05 eV. Seven came out lower, by up to 0.4 eV (about 30% of r²SCAN's gap), and four higher, by up to 0.75. Forms in five compositions were relaxed again in cells eight times as large, in r²SCAN at the lower cutoff and with no new search. Some bare vacancies then gave their electrons to the band, and fell by 0.4 to 1.5 eV (30% of r²SCAN's gap or more), so the small cell can hold forms that a film wouldn't. They were all three neutral ones whose filled level lay within 0.3 eV of the conduction edge, three of 13 from there to 0.7, and seven of nine at +1 within 0.6, but none of 13 deeper forms. With electrons kept at the defect, 39 levels moved by 0.05 eV (root mean square; 4% of that gap), and 81 formation energies by 0.06, but 20 others, in which more than five atoms move over 0.5 Å, by 0.18 (15%). Where the ionised vacancy barely stays at its site, how far it settles depends on the search. ", "lab_check": "Nothing that this method gives for defects in this film has been checked against measurements. Against six measured amorphous oxides with Sn or Mg, HSE06's gaps were on average 31% too narrow, and HISS's and DD-PBE0's 12 and 15% off (root mean squares). What follows is of the same method in oxides of In, Ga and Zn alone. We found no measured thermodynamic level or formation energy of this defect in an amorphous film, so those and their trends with composition are unchecked. In crystalline ZnO, each method makes the vacancy deep, with no stable +1 charge, as is observed. Its filled level's depth there was 32% (1.0 eV) less than its absorption peak's energy in HSE06, which misses our bar of 0.8 eV, and 9 to 11% less in DD-PBE0 and HISS. With no bar set, 53 neutral vacancies' filled levels in amorphous InGaZnO₄ were compared with the mean optical depths of states in two sorts of transistor, which were put down to vacancies only by comparison with DFT. On average HSE06's were 17 and 31% too shallow, DD-PBE0's 36 and 13% too deep, and HISS's within 15%. HSE06's gap of amorphous InGaZnO₄ is 21% under measured ones, and DD-PBE0's and HISS's are 8 to 9% over.", "cell": {"atoms": "In30 Si10 Zn20 O85", "side_Å": 12.18, "film's_density_g/cm³": 5.81}, "site": "cell 6, site 79 (In2Si), an O that was chosen at random, apart from its cell's others", "that_O_in_the_perfect_film": {"its_metals_(and_how_many_O_each_has)": "Si at 1.62 Å (4 O), In at 2.19 Å (6 O), In at 2.22 Å (6 O)", "Bader_charge_e": -1.53, "electron's_potential_energy_over_the_mean_at_O_eV": 0.08, "atoms_within_3.5_Å_xyz": "O 0.00 0.00 0.00; Si 0.58 1.47 0.32; In -0.28 -0.96 -1.95; In -0.74 -1.55 1.40; O -1.86 -1.62 -0.63; O 2.12 1.33 0.79; O 0.46 2.41 -1.00; O -0.30 2.16 1.54; O 0.94 -0.61 2.56; O 1.48 -2.14 -1.50; O -2.43 1.11 -1.43; Zn 2.64 -0.44 1.46; O 1.44 0.18 -2.92; O -2.66 -0.67 1.93; Zn -1.43 2.77 -1.25; Zn 0.44 1.19 3.14; O 0.23 -3.31 0.87; In -3.48 0.01 -0.01"}, "cell's_gap_eV": {"r²SCAN": 1.38, "HSE06": 2.5, "DD-PBE0": 3.51, "HISS": 3.37, "HSE06, relaxed": 2.57}, "calculated_static_permittivity_in_the_correction": 13.3, "charges": [{"charge": "+2", "starting_structures": "28, of which 4 went to another place or bonding", "has_settled_at_another_O_site": {"its_metals_(and_how_many_O_each_has)": "Si at 1.62 Å (4 O), In at 2.09 Å (5 O), In at 2.42 Å (6 O)", "Bader_charge_e": -1.51, "electron's_potential_energy_over_the_mean_at_O_eV": 0.02}, "from_the_chosen_site_Å": 5.52, "film's_change": {"furthest_move": "O by 1.80 Å", "move_over_0.5_Å": "8 O, 1 Zn, 2 In and 2 Si", "bonds_broken": "5 In–O and 3 Zn–O", "bonds_made": "4 In–O, 1 Si–O and 1 Zn–O"}, "atoms_within_3.5_Å_xyz": "In -0.62 -1.42 0.47; O 0.73 -0.20 1.63; O -1.93 0.16 1.12; O -1.14 -0.52 -2.03; O 0.01 2.34 -0.86; Si 2.29 -0.24 1.15; In -1.66 2.09 0.27; O 2.38 -1.61 0.29; O 1.31 0.42 -2.65; O 2.76 1.12 0.45; Si -0.32 0.42 -3.10; O -0.63 -2.99 -0.83; In 2.09 2.33 -1.09", "formation_energy_eV": {"r²SCAN": 3.02, "HSE06": 3.31, "DD-PBE0": 4.25, "HISS": 4.54, "HSE06, relaxed": 3.38}, "of_which_the_images'_correction_in_r²SCAN_eV": 0.32, "a_lower_form_one_hop_away": {"hop": "the vacancy moves", "barrier_in_r²SCAN_eV": 1.45, "formation_energy_eV": {"r²SCAN": 2.72, "HSE06": 2.92, "DD-PBE0": 3.83, "HISS": 4.0, "HSE06, relaxed": 2.92}}, "formation_energy_at_the_chosen_site,_before_it_settles_eV": {"r²SCAN": 3.28, "HSE06": 3.52, "DD-PBE0": 4.46, "HISS": 4.74, "HSE06, relaxed": 3.6}}, {"charge": "+1", "starting_structures": "5, of which 1 gave electrons to the conduction band", "trapped_electrons": {"of_the_highest_filled_level": "Si with 3 O has 37% (and gains 0.69 e)"}, "film's_change": {"furthest_move": "O by 0.73 Å", "move_over_0.5_Å": "2 O", "bonds_broken": "1 In–O and 3 Zn–O"}, "trapped_electrons'_Kohn–Sham_level_eV": {"r²SCAN": -0.59, "HSE06": -1.14, "DD-PBE0": -2.06, "HISS": -1.78, "HSE06, relaxed": -1.26}, "formation_energy_eV": {"r²SCAN": 5.03, "HSE06": 5.19, "DD-PBE0": 5.7, "HISS": 6.04, "HSE06, relaxed": 5.23}, "of_which_the_images'_correction_in_r²SCAN_eV": 0.09}, {"charge": "0", "starting_structures": "34, of which 9 gave electrons to the conduction band", "trapped_electrons": {"of_the_highest_filled_level": "Si with 3 O has 23% (and gains 0.97 e), In with 4 O has 15% (and gains 0.43 e)", "closest_of_those_metals": "Si–In at 2.68 Å, against 3.44 in the perfect film"}, "film's_change": {"furthest_move": "In by 0.58 Å", "move_over_0.5_Å": "1 In and 1 O", "bonds_broken": "1 In–O and 1 Zn–O", "bonds_made": "2 In–O and 1 Zn–O"}, "atoms_within_3.5_Å_xyz": "Si 0.51 1.43 0.13; In -0.21 -0.53 -1.55; O -1.76 -1.54 -0.43; O 2.04 1.23 0.67; In -0.89 -1.73 1.55; O -0.38 2.05 1.41; O 0.84 -0.68 2.40; O 1.38 -2.00 -1.41; O 0.50 2.58 -1.04; O -2.39 1.18 -1.33; Zn 2.63 -0.48 1.43; Zn 0.46 1.16 3.02; O 1.41 0.27 -2.99; O -2.72 -0.66 2.01", "trapped_electrons'_Kohn–Sham_level_eV": {"r²SCAN": -0.97, "HSE06": -1.67, "DD-PBE0": -2.59, "HISS": -2.3, "HSE06, relaxed": -1.76}, "formation_energy_eV": {"r²SCAN": 5.03, "HSE06": 4.83, "DD-PBE0": 4.91, "HISS": 5.35, "HSE06, relaxed": 4.83}}], "level_(+2/0)_from_the_conduction_edge_eV": {"r²SCAN": 1.0, "HSE06": 0.76, "DD-PBE0": 0.33, "HISS": 0.41, "HSE06, relaxed": 0.72}, "that_level_with_the_lower_forms_one_hop_away_eV": {"r²SCAN": 1.15, "HSE06": 0.95, "DD-PBE0": 0.54, "HISS": 0.68, "HSE06, relaxed": 0.95}, "stable_charge_at_the_conduction_edge,_before_any_hop": {"r²SCAN": "+2", "HSE06": "+2", "DD-PBE0": "+2", "HISS": "+2", "HSE06, relaxed": "+2"}, "those_methods_agree_on_it": true, "levels_with_every_charge_at_the_chosen_site_eV": {"(+2/0)": {"r²SCAN": 0.87, "HSE06": 0.65, "DD-PBE0": 0.23, "HISS": 0.31, "HSE06, relaxed": 0.62}, "(+2/+1)": {"r²SCAN": 1.75, "HSE06": 1.67, "DD-PBE0": 1.24, "HISS": 1.3, "HSE06, relaxed": 1.63}, "(+1/0)": {"r²SCAN": -0.01, "HSE06": -0.36, "DD-PBE0": -0.78, "HISS": -0.69, "HSE06, relaxed": -0.4}}, "correlation_energy_U_there,_the_second_electron's_level_less_the_first's_eV": {"r²SCAN": -1.76, "HSE06": -2.03, "DD-PBE0": -2.02, "HISS": -1.99, "HSE06, relaxed": -2.04}, "notes": ["At charge +2, the film doesn't go back once the defect is undone, but in r²SCAN stays 0.28 eV over where it began.", "At charge +1, in r²SCAN, the highest filled level lies over the conduction edge or within 0.6 eV of it, so in a larger cell the band may take its electrons."], "note_on_the_runs": "A run of rough relaxations has up to four, with the time of all and the steps of the longest.", "run_times": ["rough r²SCAN relaxations of a search, in our DFT code, 44 runs (144 to 145 atoms): 35 to 2,030 s each on 4 vCPUs (AMD EPYC, Intel Xeon).", "relaxations with a learned potential, and not DFT, 2 runs (144 atoms): 3 to 5 s each on one shared H100.", "r²SCAN relaxation and single point, in our DFT code, 6 runs (144 to 145 atoms): 152 to 461 s each on 8 vCPUs (AMD EPYC, Intel Xeon).", "single points in HSE06, DD-PBE0, HISS, with the search for lower states, in our DFT code, 5 runs (144 to 145 atoms): 34 to 84 s each on one H100.", "HSE06 relaxation and single point, in our DFT code, 5 runs (144 to 145 atoms): 20 to 39 s each on one H100.", "the molecule O₂ in each method, in our DFT code (2 atoms): 42 s on one H200.", "r²SCAN force constants by finite differences, in our DFT code (145 atoms): 376 s on 8 vCPUs (Intel Xeon).", "single points in r²SCAN, HSE06, DD-PBE0, HISS, with the search for lower states, in our DFT code (145 atoms): 102 s on one H100.", "single points in HSE06, with the search for lower states, in our DFT code (145 atoms): 30 s on one H100."]}